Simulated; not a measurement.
{"material": "V₂H on Si(001)", "family": "metallic compounds on silicon and germanium", "design": {"semiconductor": "Si", "face": "(001)", "contact": "V2H"}, "name": "V₂H on Si(001)", "semiconductor": "Si", "semiconductor_face": "(001)", "contact": "V2H", "contact_structure": "relaxed from COD 2300580", "contact_space_group": "C2/m", "spin": "none, so any magnetic order is left out", "terminating_element": null, "segregated_element": null, "method": "Periodic cells of alternating semiconductor and contact, each with two interfaces and its own orientation of the contact, which takes the strain. The learned potential PET-MAD chose each cell's endings and arrangement. Our DFT code then relaxed all but the semiconductor's middle in r²SCAN (PAW, 480 eV). A barrier joins r²SCAN's Fermi level to the bulk's HSE06 band edges through the electrostatic potential in that middle, with spin–orbit coupling in the valence edge. It and the interface energy are means of the cell's two interfaces. The interface energy is against the bulk semiconductor and the strained contact, whose strain energy is the learned potential's, at the chemical potentials given, which are in the middle of any range that is left free, and against the pure element for any added atoms. That with no reservoir has each cell at the potentials that favour it least, of those that the two crystals allow. A relaxation has settled once its forces are under 0.12 eV/Å and the next step promises under 0.03 eV, or once they are under 0.35 eV/Å and two steps have gained under 0.03 eV.", "check_against_measurements": {"summary": "This method failed its comparison with measurements on such contacts. Against published barriers of 12 compound contacts on Si and Ge, half of them sputtered nitrides and most with one reading, it was 0.30 eV off (root mean square). The difference between two contacts was 0.36 eV off, which is worse than the 0.26 eV of predicting none, and had the right sign in only 7 of 18 pairs that differ by 0.2 eV or more. Three of the nitrides, including the worst miss, had an amorphous layer at the interface, which the calculation lacks, but it fails without them too. SiGe and interface energies are unchecked. So these values are this method's, and aren't known to be a real contact's.", "properties": {}}, "notes": ["every interface is clean and at 0 K; the search lets the outer 3 to 4 Å of each crystal mix, which for a reactive metal can take up most or all of the contact, as that may be only 11 Å thick", "the search is short and can miss the lowest arrangement, and the barriers have no image lowering or band bending", "the k-mesh is shifted to leave out the zone's centre, so states at a band's very edge aren't sampled; a negative barrier means that the Fermi level lies in the band, and its size is rough", "VASP supplied the band edges' small steps from the k-mesh to the true extrema, and the spin–orbit shift"], "caution": "Some of these results are doubtful; see the notes after them.", "electron_barrier_eV": 0.41, "hole_barrier_eV": 0.71, "hse06_band_gap_eV": 1.12, "interface_energy_J_per_m2": 0.58, "interface_energy_with_no_reservoir_J_per_m2": 0.73, "values_are": "means over the cells", "cells_without_a_result": 0, "barrier_standard_error_eV": 0.07, "barrier_standard_error_is": "from the 0.14 eV by which such a contact's cells usually scatter", "chemical_potentials_against_the_elements_eV": {"Si": 0.0, "V": -0.13, "H": -0.27}, "cells": [{"contact_face": "(110)", "contact_strains_percent": [-1.4, -3.6], "area_angstrom2": 88.8, "formula": "H40Si110V87", "electron_barrier_eV": 0.51, "hole_barrier_eV": 0.61, "interface_energy_J_per_m2": 0.55, "depth_of_the_deepest_atom_whose_bonding_differs_from_the_bulks_angstrom": 3.9, "k_mesh": [4, 4, 1], "largest_force_eV_per_angstrom": 0.054, "relaxation_settled": true, "thickest_mixed_layer_angstrom": 1.5, "contact_atoms": 127, "contact_atoms_over_3.6_angstrom_from_the_semiconductors": 75, "structure_from_the_learned_potential": {"lattice_angstrom": [[3.846, 7.693, 0.0], [-7.693, 7.693, 0.0], [-0.108, 5.309, 37.826]], "species": ["V", "V", "V", "V", "V", "V", "V", "V", "H", "H", "H", "V", "H", "V", "V", "V", "V", "H", "V", "V", "V", "H", "H", "H", "Si", "V", "V", "V", "V", "V", "V", "V", "Si", "Si", "Si", "Si", "Si", "V", "Si", "Si", "Si", "Si", "Si", "Si", "Si", "Si", "Si", "Si", "Si", "Si", "Si", "Si", "Si", "Si", "Si", "Si", "Si", "Si", "Si", "Si", "Si", "Si", "Si", "Si", "Si", "Si", "Si", "Si", "Si", "Si", "Si", "Si", "Si", "Si", "Si", "Si", "Si", "Si", "Si", "Si", "Si", "Si", "Si", "Si", "Si", "Si", "Si", "Si", "Si", "Si", "Si", "Si", "Si", "Si", "Si", "Si", "Si", "Si", "Si", "Si", "Si", "Si", "Si", "Si", "Si", "Si", "Si", "Si", "Si", "Si", "Si", "Si", "Si", "Si", "Si", "Si", "Si", "Si", "Si", "Si", "Si", "Si", "Si", "Si", "Si", "Si", "Si", "Si", "Si", "Si", "Si", "Si", "Si", "Si", "Si", "V", "Si", "Si", "Si", "Si", "Si", "V", "V", "V", "V", "V", "Si", "V", "Si", "H", "V", "V", "H", "H", "V", "V", "V", "V", "V", "V", "H", "H", "H", "H", "V", "V", "V", "V", "V", "V", "V", "V", "V", "V", "V", "V", "V", "V", "V", "V", "H", "H", "H", "H", "H", "H", "H", "H", "V", "V", "V", "V", "V", "V", "V", "V", "H", "V", "V", "V", "V", "V", "V", "V", "V", "H", "H", "H", "H", "H", "H", "H", "H", "V", "V", "V", "V", "V", "V", "V", "V", "V", "V", "V", "V", "V", "V", "V", "V", "H", "H", "H", "H", "H", "H", "H", "H"], "cartesian_positions_angstrom": [[-6.709, 9.602, -13.887], [-4.687, 13.454, -13.811], [-1.382, 2.814, -13.829], [-1.828, 7.698, -13.788], [-2.314, 12.543, -13.755], [-4.372, 8.682, -13.776], [0.592, 6.723, -13.789], [-3.803, 3.822, -13.765], [0.262, 5.019, -13.501], [-2.578, 10.826, -13.417], [-3.34, 7.69, -12.818], [3.141, 7.899, -12.669], [-2.425, 3.678, -12.625], [0.665, 8.817, -12.613], [-3.696, 5.986, -12.558], [-4.124, 10.857, -12.569], [-1.2, 4.918, -12.588], [-1.971, 6.439, -12.514], [-6.055, 6.945, -12.463], [1.165, 3.967, -12.462], [-1.704, 9.731, -12.358], [-4.986, 12.524, -12.311], [-1.497, 1.756, -12.341], [-0.414, 10.942, -12.07], [-5.861, 9.297, -11.618], [1.391, 6.405, -11.311], [-1.484, 12.195, -11.265], [-3.602, 8.359, -11.234], [-1.089, 7.07, -11.156], [-3.826, 13.074, -11.061], [-0.466, 2.371, -10.992], [-2.896, 3.478, -10.903], [-7.669, 7.655, -10.424], [-0.211, 4.774, -10.302], [-3.204, 10.647, -10.303], [0.346, 8.803, -10.226], [-3.75, 6.062, -10.133], [-5.636, 11.308, -10.071], [-1.993, 8.632, -9.43], [-0.98, 10.77, -9.317], [-2.115, 13.506, -9.066], [2.256, 5.858, -9.034], [-6.693, 9.484, -8.941], [-1.651, 1.976, -8.8], [-1.908, 5.653, -8.752], [-5.743, 11.526, -7.61], [-5.917, 7.688, -7.604], [1.941, 7.663, -7.53], [-1.903, 3.79, -7.37], [-1.975, 7.565, -7.386], [-1.847, 11.783, -7.406], [3.814, 7.674, -6.107], [0.076, 3.856, -6.132], [0.006, 7.685, -6.148], [0.022, 11.565, -6.053], [-3.959, 7.702, -6.165], [-3.845, 11.516, -6.17], [0.0, 1.923, -4.76], [0.0, 5.77, -4.76], [0.0, 9.616, -4.76], [-3.846, 5.77, -4.76], [-3.846, 9.616, -4.76], [-3.846, 13.462, -4.76], [-1.923, 13.462, -3.4], [-5.77, 9.616, -3.4], [1.923, 5.77, -3.4], [1.923, 9.616, -3.4], [-1.923, 5.77, -3.4], [-1.923, 9.616, -3.4], [-5.77, 7.693, -2.04], [-5.77, 11.539, -2.04], [1.923, 7.693, -2.04], [-1.923, 3.846, -2.04], [-1.923, 7.693, -2.04], [-1.923, 11.539, -2.04], [0.0, 11.539, -0.68], [-3.846, 7.693, -0.68], [-3.846, 11.539, -0.68], [3.846, 7.693, -0.68], [0.0, 3.846, -0.68], [0.0, 7.693, -0.68], [-3.846, 5.77, 0.68], [-3.846, 9.616, 0.68], [-3.846, 13.462, 0.68], [0.0, 1.923, 0.68], [0.0, 5.77, 0.68], [0.0, 9.616, 0.68], [1.923, 9.616, 2.04], [-1.923, 5.77, 2.04], [-1.923, 9.616, 2.04], [-1.923, 13.462, 2.04], [-5.77, 9.616, 2.04], [1.923, 5.77, 2.04], [-1.923, 3.846, 3.4], [-1.923, 7.693, 3.4], [-1.923, 11.539, 3.4], [-5.77, 7.693, 3.4], [-5.77, 11.539, 3.4], [1.923, 7.693, 3.4], [3.846, 7.693, 4.76], [0.0, 3.846, 4.76], [0.0, 7.693, 4.76], [0.0, 11.539, 4.76], [-3.846, 7.693, 4.76], [-3.846, 11.539, 4.76], [-0.051, 1.923, 6.126], [-0.017, 5.771, 6.131], [0.018, 9.612, 6.125], [-3.801, 5.769, 6.132], [-3.839, 9.606, 6.132], [-3.861, 13.471, 6.097], [-1.919, 13.439, 7.406], [-5.812, 9.664, 7.436], [1.914, 5.872, 7.458], [-1.885, 9.537, 7.489], [1.894, 9.582, 7.564], [-1.897, 5.715, 7.576], [-5.851, 7.693, 8.704], [1.918, 3.951, 8.742], [-1.87, 11.506, 8.753], [-1.804, 7.646, 8.949], [-1.889, 3.767, 8.987], [1.838, 7.682, 8.999], [-3.907, 7.735, 9.956], [-3.808, 11.584, 10.016], [0.012, 0.07, 10.199], [0.127, 3.96, 10.267], [-0.072, 11.461, 10.258], [-0.013, 7.555, 10.596], [-4.058, 5.866, 11.268], [-4.105, 9.613, 11.317], [1.068, 2.163, 11.467], [-4.021, 13.368, 11.549], [-0.271, 5.377, 12.185], [-0.539, 10.224, 12.262], [-0.068, 0.361, 12.613], [1.78, 9.521, 12.653], [2.017, 4.45, 12.746], [-2.426, 6.56, 12.737], [-5.421, 7.329, 12.797], [-3.168, 11.327, 12.896], [-0.048, 7.769, 13.11], [-2.502, 8.957, 13.428], [-5.183, 9.754, 13.553], [-2.044, 4.096, 13.582], [-4.464, 5.049, 13.634], [0.087, 2.738, 13.872], [-3.083, 13.476, 13.915], [2.29, 6.775, 14.051], [-3.861, 8.869, 14.52], [0.461, 5.141, 14.669], [0.031, 9.929, 14.714], [-0.488, 8.098, 14.855], [-0.744, 11.51, 14.899], [-4.243, 7.128, 14.944], [-6.858, 8.044, 14.994], [2.309, 9.016, 15.01], [-4.758, 11.987, 15.03], [-1.838, 6.161, 14.982], [-2.398, 10.947, 15.089], [-5.536, 9.163, 15.278], [-2.705, 2.734, 15.962], [1.593, 5.622, 15.994], [-0.389, 1.942, 16.161], [0.692, 7.38, 16.096], [-1.175, 3.622, 16.144], [-3.577, 4.568, 16.162], [1.212, 2.694, 16.219], [-1.693, 8.406, 16.178], [-2.157, 13.251, 16.267], [-4.06, 9.392, 16.248], [3.162, 6.483, 16.367], [-5.927, 7.683, 17.524], [-3.997, 11.513, 17.563], [1.274, 4.766, 17.512], [-0.657, 0.92, 17.578], [-1.101, 5.728, 17.42], [0.776, 9.517, 17.487], [-3.507, 6.7, 17.437], [-1.584, 10.508, 17.492], [-6.766, 9.391, 17.687], [-4.869, 13.202, 17.817], [0.457, 6.483, 17.639], [-1.63, 2.826, 17.751], [-1.923, 7.392, 17.612], [0.014, 11.208, 17.591], [-4.322, 8.354, 17.651], [-2.366, 12.129, 17.602], [-3.658, 13.832, 18.895], [-5.594, 9.973, 18.852], [-0.289, 3.214, 18.82], [1.605, 7.056, 18.844], [-2.681, 4.149, 18.753], [-0.79, 8.015, 18.78], [-5.176, 5.16, 18.784], [-3.197, 9.006, 18.818], [-3.763, 5.167, 19.777], [-5.052, 7.278, 20.137], [-3.131, 11.112, 20.12], [-5.532, 12.059, 20.139], [-7.455, 8.244, 20.143], [-0.229, 5.283, 20.06], [1.672, 9.157, 20.104], [-2.578, 6.334, 20.096], [-0.733, 10.108, 20.069], [-5.848, 8.929, 20.259], [-3.956, 12.8, 20.316], [1.312, 6.076, 20.308], [-0.614, 2.256, 20.287], [-0.963, 6.927, 20.15], [-2.972, 3.138, 20.198], [-3.43, 7.932, 20.207], [-1.516, 11.774, 20.205], [-2.787, 13.426, 21.461], [-4.731, 9.568, 21.445], [0.574, 2.826, 21.447], [2.507, 6.681, 21.436], [-1.826, 3.754, 21.394], [0.071, 7.624, 21.381], [-4.248, 4.719, 21.423], [-2.342, 8.596, 21.406], [-4.181, 6.85, 22.753], [-2.26, 10.671, 22.66], [-4.657, 11.658, 22.747], [-6.604, 7.823, 22.738], [0.637, 4.913, 22.693], [-1.331, 1.084, 22.695], [-1.772, 5.849, 22.656], [0.116, 9.71, 22.658], [-4.959, 8.484, 22.813], [-3.008, 12.295, 22.804], [2.242, 5.592, 22.791], [0.258, 1.843, 22.882], [-0.174, 6.534, 22.738], [-2.11, 2.75, 22.825], [-2.538, 7.477, 22.747], [-0.679, 11.427, 22.836]]}, "structure_relaxed_in_r2scan": {"lattice_angstrom": [[3.846, 7.693, 0.0], [-7.693, 7.693, 0.0], [-0.031, 5.364, 37.78]], "species": ["V", "V", "V", "V", "V", "V", "V", "V", "H", "H", "H", "V", "H", "V", "V", "V", "V", "H", "V", "V", "V", "H", "H", "H", "Si", "V", "V", "V", "V", "V", "V", "V", "Si", "Si", "Si", "Si", "Si", "V", "Si", "Si", "Si", "Si", "Si", "Si", "Si", "Si", "Si", "Si", "Si", "Si", "Si", "Si", "Si", "Si", "Si", "Si", "Si", "Si", "Si", "Si", "Si", "Si", "Si", "Si", "Si", "Si", "Si", "Si", "Si", "Si", "Si", "Si", "Si", "Si", "Si", "Si", "Si", "Si", "Si", "Si", "Si", "Si", "Si", "Si", "Si", "Si", "Si", "Si", "Si", "Si", "Si", "Si", "Si", "Si", "Si", "Si", "Si", "Si", "Si", "Si", "Si", "Si", "Si", "Si", "Si", "Si", "Si", "Si", "Si", "Si", "Si", "Si", "Si", "Si", "Si", "Si", "Si", "Si", "Si", "Si", "Si", "Si", "Si", "Si", "Si", "Si", "Si", "Si", "Si", "Si", "Si", "Si", "Si", "Si", "Si", "V", "Si", "Si", "Si", "Si", "Si", "V", "V", "V", "V", "V", "Si", "V", "Si", "H", "V", "V", "H", "H", "V", "V", "V", "V", "V", "V", "H", "H", "H", "H", "V", "V", "V", "V", "V", "V", "V", "V", "V", "V", "V", "V", "V", "V", "V", "V", "H", "H", "H", "H", "H", "H", "H", "H", "V", "V", "V", "V", "V", "V", "V", "V", "H", "V", "V", "V", "V", "V", "V", "V", "V", "H", "H", "H", "H", "H", "H", "H", "H", "V", "V", "V", "V", "V", "V", "V", "V", "V", "V", "V", "V", "V", "V", "V", "V", "H", "H", "H", "H", "H", "H", "H", "H"], "cartesian_positions_angstrom": [[-6.711, 9.602, -13.875], [-4.713, 13.444, -13.8], [-1.388, 2.814, -13.821], [-1.843, 7.69, -13.782], [-2.34, 12.545, -13.76], [-4.347, 8.676, -13.758], [0.565, 6.705, -13.77], [-3.815, 3.804, -13.798], [0.246, 4.99, -13.495], [-2.572, 10.801, -13.421], [-3.326, 7.674, -12.784], [3.107, 7.918, -12.658], [-2.445, 3.694, -12.653], [0.681, 8.814, -12.584], [-3.69, 5.958, -12.574], [-4.114, 10.86, -12.543], [-1.209, 4.927, -12.552], [-1.985, 6.444, -12.517], [-6.046, 6.948, -12.455], [1.163, 3.965, -12.442], [-1.688, 9.748, -12.349], [-4.968, 12.479, -12.288], [-1.52, 1.78, -12.329], [-0.44, 11.015, -12.102], [-5.849, 9.295, -11.598], [1.374, 6.43, -11.302], [-1.531, 12.214, -11.266], [-3.614, 8.371, -11.211], [-1.087, 7.083, -11.153], [-3.825, 13.083, -11.056], [-0.49, 2.395, -11.007], [-2.892, 3.442, -10.933], [-7.642, 7.676, -10.426], [-0.212, 4.796, -10.294], [-3.218, 10.661, -10.274], [0.287, 8.813, -10.192], [-3.74, 6.058, -10.145], [-5.65, 11.353, -10.059], [-2.015, 8.635, -9.41], [-0.985, 10.783, -9.31], [-2.119, 13.511, -9.083], [2.236, 5.887, -9.054], [-6.756, 9.486, -8.958], [-1.655, 2.0, -8.789], [-1.914, 5.644, -8.756], [-5.727, 11.533, -7.612], [-5.918, 7.696, -7.623], [1.92, 7.672, -7.528], [-1.913, 3.799, -7.353], [-1.974, 7.557, -7.38], [-1.845, 11.79, -7.408], [3.813, 7.672, -6.116], [0.077, 3.853, -6.131], [-0.004, 7.691, -6.14], [0.016, 11.564, -6.044], [-3.964, 7.701, -6.162], [-3.84, 11.509, -6.171], [0.0, 1.923, -4.76], [0.0, 5.77, -4.76], [0.0, 9.616, -4.76], [-3.846, 5.77, -4.76], [-3.846, 9.616, -4.76], [-3.846, 13.462, -4.76], [-1.923, 13.462, -3.4], [-5.77, 9.616, -3.4], [1.923, 5.77, -3.4], [1.923, 9.616, -3.4], [-1.923, 5.77, -3.4], [-1.923, 9.616, -3.4], [-5.77, 7.693, -2.04], [-5.77, 11.539, -2.04], [1.923, 7.693, -2.04], [-1.923, 3.846, -2.04], [-1.923, 7.693, -2.04], [-1.923, 11.539, -2.04], [0.0, 11.539, -0.68], [-3.846, 7.693, -0.68], [-3.846, 11.539, -0.68], [3.846, 7.693, -0.68], [0.0, 3.846, -0.68], [0.0, 7.693, -0.68], [-3.846, 5.77, 0.68], [-3.846, 9.616, 0.68], [-3.846, 13.462, 0.68], [0.0, 1.923, 0.68], [0.0, 5.77, 0.68], [0.0, 9.616, 0.68], [1.923, 9.616, 2.04], [-1.923, 5.77, 2.04], [-1.923, 9.616, 2.04], [-1.923, 13.462, 2.04], [-5.77, 9.616, 2.04], [1.923, 5.77, 2.04], [-1.923, 3.846, 3.4], [-1.923, 7.693, 3.4], [-1.923, 11.539, 3.4], [-5.77, 7.693, 3.4], [-5.77, 11.539, 3.4], [1.923, 7.693, 3.4], [3.846, 7.693, 4.76], [0.0, 3.846, 4.76], [0.0, 7.693, 4.76], [0.0, 11.539, 4.76], [-3.846, 7.693, 4.76], [-3.846, 11.539, 4.76], [-0.057, 1.93, 6.122], [-0.026, 5.777, 6.129], [0.015, 9.624, 6.122], [-3.806, 5.775, 6.134], [-3.849, 9.613, 6.129], [-3.86, 13.474, 6.098], [-1.92, 13.47, 7.412], [-5.819, 9.695, 7.429], [1.906, 5.9, 7.445], [-1.893, 9.579, 7.476], [1.89, 9.63, 7.562], [-1.904, 5.738, 7.581], [-5.823, 7.735, 8.71], [1.874, 3.99, 8.733], [-1.898, 11.54, 8.759], [-1.763, 7.691, 8.924], [-1.917, 3.808, 9.016], [1.858, 7.733, 8.98], [-3.847, 7.796, 9.936], [-3.86, 11.677, 9.993], [0.03, 0.112, 10.197], [0.1, 4.015, 10.297], [-0.122, 11.483, 10.29], [0.021, 7.642, 10.588], [-4.111, 5.93, 11.24], [-4.194, 9.685, 11.261], [1.053, 2.154, 11.438], [-4.055, 13.421, 11.559], [-0.319, 5.38, 12.249], [-0.618, 10.192, 12.277], [-0.117, 0.352, 12.592], [1.753, 9.55, 12.632], [2.061, 4.422, 12.755], [-2.447, 6.476, 12.73], [-5.49, 7.293, 12.782], [-3.106, 11.237, 12.815], [-0.059, 7.743, 13.115], [-2.511, 8.86, 13.435], [-5.176, 9.71, 13.573], [-2.02, 4.085, 13.664], [-4.513, 4.978, 13.574], [0.085, 2.654, 13.877], [-3.118, 13.386, 13.875], [2.267, 6.745, 14.064], [-3.862, 8.798, 14.54], [0.466, 5.058, 14.667], [-0.019, 9.903, 14.729], [-0.525, 8.053, 14.861], [-0.807, 11.512, 14.93], [-4.29, 7.033, 14.926], [-6.87, 7.985, 14.965], [2.268, 8.982, 15.015], [-4.754, 11.922, 15.042], [-1.821, 6.132, 14.984], [-2.458, 10.868, 15.059], [-5.563, 9.119, 15.298], [-2.718, 2.717, 15.937], [1.577, 5.599, 15.998], [-0.402, 1.907, 16.158], [0.682, 7.355, 16.105], [-1.186, 3.566, 16.17], [-3.598, 4.504, 16.176], [1.204, 2.646, 16.232], [-1.727, 8.354, 16.182], [-2.167, 13.18, 16.237], [-4.088, 9.325, 16.256], [3.144, 6.441, 16.356], [-5.922, 7.622, 17.495], [-4.009, 11.466, 17.534], [1.273, 4.737, 17.514], [-0.657, 0.889, 17.574], [-1.112, 5.666, 17.429], [0.761, 9.48, 17.486], [-3.502, 6.626, 17.441], [-1.601, 10.447, 17.487], [-6.73, 9.273, 17.681], [-4.852, 13.103, 17.831], [0.434, 6.444, 17.687], [-1.661, 2.784, 17.813], [-1.898, 7.294, 17.603], [-0.023, 11.179, 17.666], [-4.294, 8.239, 17.661], [-2.371, 12.063, 17.598], [-3.649, 13.809, 18.86], [-5.597, 9.951, 18.843], [-0.284, 3.188, 18.817], [1.622, 7.042, 18.837], [-2.668, 4.11, 18.768], [-0.786, 7.98, 18.768], [-5.167, 5.115, 18.762], [-3.195, 8.974, 18.807], [-3.751, 5.134, 19.756], [-5.032, 7.246, 20.095], [-3.122, 11.1, 20.087], [-5.514, 12.05, 20.1], [-7.426, 8.218, 20.104], [-0.215, 5.272, 20.055], [1.687, 9.138, 20.092], [-2.561, 6.307, 20.07], [-0.718, 10.096, 20.04], [-5.806, 8.862, 20.244], [-3.926, 12.757, 20.304], [1.347, 6.016, 20.312], [-0.579, 2.179, 20.297], [-0.946, 6.905, 20.174], [-2.948, 3.083, 20.23], [-3.409, 7.892, 20.222], [-1.512, 11.763, 20.245], [-2.757, 13.428, 21.426], [-4.702, 9.584, 21.4], [0.597, 2.84, 21.416], [2.532, 6.691, 21.409], [-1.804, 3.769, 21.386], [0.104, 7.631, 21.367], [-4.224, 4.738, 21.426], [-2.306, 8.608, 21.384], [-4.124, 6.856, 22.7], [-2.219, 10.699, 22.645], [-4.616, 11.682, 22.7], [-6.542, 7.845, 22.688], [0.686, 4.932, 22.659], [-1.269, 1.105, 22.652], [-1.725, 5.878, 22.645], [0.181, 9.73, 22.618], [-4.9, 8.468, 22.753], [-2.971, 12.326, 22.822], [2.283, 5.617, 22.815], [0.32, 1.831, 22.862], [-0.122, 6.543, 22.756], [-2.054, 2.739, 22.826], [-2.504, 7.506, 22.768], [-0.613, 11.395, 22.82]]}}, {"contact_face": "(001)", "contact_strains_percent": [-2.2, -2.8], "area_angstrom2": 74.0, "formula": "H24Si81V71", "electron_barrier_eV": 0.4, "hole_barrier_eV": 0.72, "interface_energy_J_per_m2": 0.61, "depth_of_the_deepest_atom_whose_bonding_differs_from_the_bulks_angstrom": 5.5, "k_mesh": [4, 4, 1], "largest_force_eV_per_angstrom": 0.107, "relaxation_settled": true, "thickest_mixed_layer_angstrom": 2.5, "contact_atoms": 95, "contact_atoms_over_3.6_angstrom_from_the_semiconductors": 55, "structure_from_the_learned_potential": {"lattice_angstrom": [[3.846, 7.693, 0.0], [-7.693, 3.846, 0.0], [-0.008, -0.564, 33.628]], "species": ["V", "V", "V", "V", "V", "V", "V", "V", "V", "V", "V", "V", "Si", "V", "V", "V", "V", "V", "V", "V", "V", "V", "V", "V", "Si", "Si", "Si", "V", "Si", "Si", "Si", "Si", "V", "Si", "Si", "Si", "Si", "Si", "Si", "Si", "Si", "Si", "Si", "Si", "Si", "Si", "Si", "Si", "Si", "Si", "Si", "Si", "Si", "Si", "Si", "Si", "Si", "Si", "Si", "Si", "Si", "Si", "Si", "Si", "Si", "Si", "Si", "Si", "Si", "Si", "Si", "Si", "Si", "Si", "Si", "Si", "Si", "Si", "Si", "Si", "Si", "Si", "Si", "Si", "Si", "Si", "Si", "Si", "Si", "Si", "Si", "Si", "Si", "Si", "Si", "Si", "Si", "V", "Si", "Si", "Si", "Si", "Si", "Si", "V", "V", "V", "V", "V", "V", "V", "V", "V", "Si", "Si", "Si", "V", "V", "V", "V", "V", "V", "V", "V", "V", "V", "V", "V", "H", "H", "H", "H", "H", "H", "H", "H", "H", "H", "H", "H", "V", "V", "V", "V", "V", "V", "V", "V", "V", "V", "V", "V", "V", "V", "V", "V", "V", "V", "V", "V", "V", "V", "V", "V", "H", "H", "H", "H", "H", "H", "H", "H", "H", "H", "H", "H"], "cartesian_positions_angstrom": [[-5.407, 4.643, -14.786], [-2.907, 9.657, -14.729], [-0.293, 0.386, -14.667], [-4.186, 2.365, -14.666], [0.962, 7.8, -14.639], [1.004, 3.001, -14.617], [-1.607, 7.473, -14.604], [-1.576, 2.683, -14.604], [-0.314, 5.212, -14.563], [2.236, 5.54, -14.574], [-4.135, 7.146, -14.559], [-2.837, 4.936, -14.52], [-6.088, 3.349, -12.889], [0.312, 1.663, -12.664], [0.21, 6.472, -12.622], [-2.263, 1.437, -12.609], [-3.599, 3.574, -12.529], [-3.466, 8.61, -12.5], [-4.872, 5.783, -12.498], [-0.948, 8.838, -12.471], [1.691, 4.321, -12.428], [2.922, 6.956, -12.366], [-2.323, 6.2, -12.258], [-0.919, 3.867, -12.262], [0.841, 7.682, -10.747], [1.052, 2.746, -10.685], [-4.085, 7.221, -10.614], [-6.05, 3.864, -10.507], [-0.706, 1.078, -10.503], [-3.66, 4.785, -10.446], [0.086, 5.389, -10.37], [-3.856, 2.237, -10.341], [-1.653, 7.823, -10.285], [-3.96, 9.654, -10.206], [-1.902, 5.573, -9.107], [-5.359, 5.895, -8.89], [1.874, 5.694, -8.776], [-2.053, 1.909, -8.777], [-1.965, 9.72, -8.765], [-1.928, 7.629, -7.6], [-5.794, 3.946, -7.489], [-1.845, 3.863, -7.478], [1.834, 7.663, -7.457], [-5.739, 7.668, -7.385], [-0.063, 7.679, -6.12], [-3.819, 3.857, -6.155], [-3.791, 7.693, -6.127], [-7.738, 3.86, -6.138], [0.024, 3.839, -6.083], [0.0, 9.616, -4.76], [-3.846, 5.77, -4.76], [-3.846, 9.616, -4.76], [0.0, 1.923, -4.76], [0.0, 5.77, -4.76], [1.923, 5.77, -3.4], [-1.923, 1.923, -3.4], [-1.923, 5.77, -3.4], [-1.923, 9.616, -3.4], [-5.77, 5.77, -3.4], [1.923, 7.693, -2.04], [-1.923, 3.846, -2.04], [-1.923, 7.693, -2.04], [-5.77, 3.846, -2.04], [-5.77, 7.693, -2.04], [-3.846, 7.693, -0.68], [-7.693, 3.846, -0.68], [0.0, 3.846, -0.68], [0.0, 7.693, -0.68], [-3.846, 3.846, -0.68], [-3.846, 9.616, 0.68], [0.0, 1.923, 0.68], [0.0, 5.77, 0.68], [0.0, 9.616, 0.68], [-3.846, 5.77, 0.68], [-1.923, 5.77, 2.04], [-1.923, 9.616, 2.04], [-5.77, 5.77, 2.04], [1.923, 5.77, 2.04], [-1.923, 1.923, 2.04], [-1.923, 7.693, 3.4], [-5.77, 3.846, 3.4], [-5.77, 7.693, 3.4], [1.923, 7.693, 3.4], [-1.923, 3.846, 3.4], [0.0, 3.846, 4.76], [0.0, 7.693, 4.76], [-3.846, 3.846, 4.76], [-3.846, 7.693, 4.76], [-3.846, 11.539, 4.76], [0.164, 5.713, 6.173], [-0.092, 9.699, 6.168], [-3.548, 5.761, 6.067], [-3.726, 9.618, 6.192], [-0.304, 1.901, 6.13], [2.076, 5.564, 7.594], [-2.166, 2.392, 7.71], [-4.986, 6.66, 7.862], [-0.091, 7.769, 7.774], [-3.798, 4.429, 8.017], [-1.641, 5.638, 7.696], [-2.714, 7.785, 7.953], [-1.829, 10.147, 7.776], [-6.724, 4.992, 7.953], [2.46, 7.901, 8.136], [-4.656, 8.269, 9.773], [-1.971, 4.007, 9.716], [-3.318, 6.139, 9.843], [0.59, 8.955, 9.863], [-4.636, 3.529, 10.018], [-3.332, 11.065, 9.843], [-0.699, 1.796, 9.911], [-1.992, 8.831, 9.939], [1.755, 6.603, 9.945], [-0.777, 6.609, 10.017], [0.517, 4.222, 10.047], [-5.836, 5.79, 10.173], [-3.991, 4.904, 11.994], [-2.665, 2.628, 11.982], [-2.655, 7.426, 11.973], [-3.973, 9.682, 11.962], [-1.39, 10.007, 12.034], [2.445, 8.081, 12.015], [-1.401, 5.152, 11.992], [1.147, 5.538, 12.059], [-5.238, 7.182, 12.065], [-0.103, 2.919, 12.052], [-0.081, 7.778, 12.088], [-6.56, 4.522, 12.099], [-1.353, 8.235, 13.205], [-3.776, 3.199, 13.27], [-2.607, 10.58, 13.198], [2.584, 6.387, 13.243], [-2.494, 5.786, 13.24], [-5.09, 5.413, 13.303], [0.015, 1.367, 13.256], [1.284, 8.693, 13.217], [-3.832, 8.034, 13.181], [1.312, 3.807, 13.311], [-1.297, 3.597, 13.16], [0.045, 6.137, 13.285], [1.409, 7.0, 14.454], [-1.168, 1.869, 14.467], [0.127, 9.248, 14.453], [-2.438, 8.921, 14.426], [0.124, 4.442, 14.459], [-2.428, 4.104, 14.442], [-4.995, 3.79, 14.438], [3.962, 7.316, 14.442], [-1.162, 6.671, 14.451], [-3.71, 6.34, 14.447], [1.409, 2.197, 14.465], [2.702, 4.751, 14.446], [-0.566, 7.977, 16.555], [-3.135, 2.865, 16.576], [-1.863, 10.205, 16.523], [3.273, 6.056, 16.552], [-1.827, 5.412, 16.605], [-4.386, 5.104, 16.569], [0.715, 0.942, 16.553], [1.988, 8.31, 16.576], [-3.132, 7.638, 16.574], [1.994, 3.495, 16.59], [-0.562, 3.186, 16.608], [0.723, 5.74, 16.594], [-1.707, 8.564, 17.76], [-4.027, 3.57, 17.927], [-3.003, 10.894, 17.695], [2.112, 6.666, 17.764], [-3.024, 6.041, 17.776], [-5.598, 5.674, 17.743], [-0.497, 1.455, 17.765], [0.898, 9.0, 17.806], [-4.302, 8.295, 17.773], [0.883, 4.152, 17.833], [-1.792, 3.759, 17.784], [-0.468, 6.269, 17.814]]}, "structure_relaxed_in_r2scan": {"lattice_angstrom": [[3.846, 7.693, 0.0], [-7.693, 3.846, 0.0], [-0.042, -0.575, 33.573]], "species": ["V", "V", "V", "V", "V", "V", "V", "V", "V", "V", "V", "V", "Si", "V", "V", "V", "V", "V", "V", "V", "V", "V", "V", "V", "Si", "Si", "Si", "V", "Si", "Si", "Si", "Si", "V", "Si", "Si", "Si", "Si", "Si", "Si", "Si", "Si", "Si", "Si", "Si", "Si", "Si", "Si", "Si", "Si", "Si", "Si", "Si", "Si", "Si", "Si", "Si", "Si", "Si", "Si", "Si", "Si", "Si", "Si", "Si", "Si", "Si", "Si", "Si", "Si", "Si", "Si", "Si", "Si", "Si", "Si", "Si", "Si", "Si", "Si", "Si", "Si", "Si", "Si", "Si", "Si", "Si", "Si", "Si", "Si", "Si", "Si", "Si", "Si", "Si", "Si", "Si", "Si", "V", "Si", "Si", "Si", "Si", "Si", "Si", "V", "V", "V", "V", "V", "V", "V", "V", "V", "Si", "Si", "Si", "V", "V", "V", "V", "V", "V", "V", "V", "V", "V", "V", "V", "H", "H", "H", "H", "H", "H", "H", "H", "H", "H", "H", "H", "V", "V", "V", "V", "V", "V", "V", "V", "V", "V", "V", "V", "V", "V", "V", "V", "V", "V", "V", "V", "V", "V", "V", "V", "H", "H", "H", "H", "H", "H", "H", "H", "H", "H", "H", "H"], "cartesian_positions_angstrom": [[-5.446, 4.695, -14.737], [-2.94, 9.728, -14.722], [-0.342, 0.432, -14.661], [-4.24, 2.401, -14.636], [0.914, 7.846, -14.644], [0.949, 3.042, -14.634], [-1.647, 7.509, -14.62], [-1.634, 2.716, -14.599], [-0.378, 5.236, -14.592], [2.198, 5.599, -14.603], [-4.188, 7.202, -14.611], [-2.908, 4.976, -14.596], [-6.151, 3.38, -12.827], [0.252, 1.7, -12.658], [0.143, 6.474, -12.654], [-2.312, 1.51, -12.598], [-3.63, 3.624, -12.5], [-3.538, 8.624, -12.541], [-4.931, 5.795, -12.502], [-0.996, 8.863, -12.428], [1.639, 4.339, -12.452], [2.847, 6.99, -12.398], [-2.401, 6.233, -12.379], [-0.97, 3.934, -12.285], [0.775, 7.708, -10.772], [1.018, 2.768, -10.67], [-4.173, 7.297, -10.648], [-6.025, 4.069, -10.43], [-0.746, 1.081, -10.509], [-3.574, 4.903, -10.427], [0.094, 5.423, -10.345], [-3.903, 2.301, -10.334], [-1.683, 7.778, -10.297], [-3.922, 9.724, -10.277], [-1.846, 5.559, -8.994], [-5.348, 5.951, -8.884], [1.92, 5.714, -8.804], [-2.107, 1.908, -8.794], [-2.0, 9.719, -8.841], [-1.916, 7.626, -7.588], [-5.812, 3.932, -7.525], [-1.861, 3.821, -7.435], [1.841, 7.663, -7.463], [-5.728, 7.699, -7.386], [-0.051, 7.678, -6.121], [-3.852, 3.854, -6.154], [-3.788, 7.696, -6.122], [-7.731, 3.862, -6.144], [0.03, 3.836, -6.076], [0.0, 9.616, -4.76], [-3.846, 5.77, -4.76], [-3.846, 9.616, -4.76], [0.0, 1.923, -4.76], [0.0, 5.77, -4.76], [1.923, 5.77, -3.4], [-1.923, 1.923, -3.4], [-1.923, 5.77, -3.4], [-1.923, 9.616, -3.4], [-5.77, 5.77, -3.4], [1.923, 7.693, -2.04], [-1.923, 3.846, -2.04], [-1.923, 7.693, -2.04], [-5.77, 3.846, -2.04], [-5.77, 7.693, -2.04], [-3.846, 7.693, -0.68], [-7.693, 3.846, -0.68], [0.0, 3.846, -0.68], [0.0, 7.693, -0.68], [-3.846, 3.846, -0.68], [-3.846, 9.616, 0.68], [0.0, 1.923, 0.68], [0.0, 5.77, 0.68], [0.0, 9.616, 0.68], [-3.846, 5.77, 0.68], [-1.923, 5.77, 2.04], [-1.923, 9.616, 2.04], [-5.77, 5.77, 2.04], [1.923, 5.77, 2.04], [-1.923, 1.923, 2.04], [-1.923, 7.693, 3.4], [-5.77, 3.846, 3.4], [-5.77, 7.693, 3.4], [1.923, 7.693, 3.4], [-1.923, 3.846, 3.4], [0.0, 3.846, 4.76], [0.0, 7.693, 4.76], [-3.846, 3.846, 4.76], [-3.846, 7.693, 4.76], [-3.846, 11.539, 4.76], [0.188, 5.705, 6.176], [-0.081, 9.716, 6.18], [-3.514, 5.761, 6.078], [-3.72, 9.611, 6.179], [-0.309, 1.907, 6.112], [2.105, 5.524, 7.609], [-2.081, 2.412, 7.687], [-4.956, 6.603, 7.892], [-0.07, 7.751, 7.694], [-3.722, 4.322, 8.004], [-1.642, 5.619, 7.698], [-2.718, 7.791, 7.909], [-1.787, 10.11, 7.813], [-6.744, 5.014, 7.96], [2.438, 7.869, 8.116], [-4.66, 8.247, 9.755], [-1.93, 4.01, 9.71], [-3.296, 6.122, 9.832], [0.576, 8.956, 9.851], [-4.692, 3.535, 9.998], [-3.361, 11.06, 9.818], [-0.722, 1.788, 9.91], [-1.989, 8.824, 9.955], [1.767, 6.605, 9.962], [-0.754, 6.606, 9.991], [0.512, 4.236, 10.047], [-5.859, 5.818, 10.171], [-3.99, 4.905, 11.991], [-2.698, 2.642, 11.966], [-2.628, 7.418, 11.96], [-3.96, 9.668, 11.969], [-1.388, 10.021, 12.023], [2.438, 8.076, 12.033], [-1.396, 5.145, 11.977], [1.179, 5.507, 12.071], [-5.214, 7.163, 12.075], [-0.113, 2.92, 12.051], [-0.071, 7.779, 12.06], [-6.559, 4.516, 12.088], [-1.312, 8.268, 13.217], [-3.825, 3.172, 13.254], [-2.637, 10.535, 13.19], [2.582, 6.454, 13.208], [-2.509, 5.844, 13.186], [-5.127, 5.426, 13.264], [-0.014, 1.35, 13.231], [1.279, 8.694, 13.221], [-3.808, 8.077, 13.165], [1.274, 3.81, 13.263], [-1.316, 3.589, 13.152], [0.049, 6.139, 13.26], [1.386, 7.012, 14.43], [-1.201, 1.884, 14.424], [0.1, 9.262, 14.421], [-2.459, 8.931, 14.4], [0.097, 4.454, 14.432], [-2.459, 4.12, 14.409], [-5.022, 3.811, 14.412], [3.94, 7.326, 14.428], [-1.171, 6.683, 14.418], [-3.727, 6.354, 14.408], [1.376, 2.206, 14.446], [2.68, 4.759, 14.418], [-0.605, 8.002, 16.53], [-3.169, 2.888, 16.536], [-1.875, 10.249, 16.518], [3.233, 6.092, 16.521], [-1.882, 5.439, 16.556], [-4.43, 5.13, 16.527], [0.673, 0.963, 16.53], [1.943, 8.338, 16.55], [-3.161, 7.681, 16.535], [1.964, 3.515, 16.55], [-0.604, 3.199, 16.551], [0.675, 5.762, 16.559], [-1.751, 8.576, 17.748], [-4.309, 3.407, 17.769], [-3.058, 10.879, 17.686], [2.058, 6.638, 17.76], [-3.048, 6.051, 17.757], [-5.611, 5.739, 17.722], [-0.51, 1.556, 17.738], [0.798, 8.952, 17.782], [-4.363, 8.239, 17.749], [0.816, 4.15, 17.779], [-1.803, 3.753, 17.766], [-0.523, 6.328, 17.749]]}}, {"contact_face": "(111)", "contact_strains_percent": [5.8, 1.7], "area_angstrom2": 59.2, "formula": "H25Si60V55", "electron_barrier_eV": 0.36, "hole_barrier_eV": 0.76, "interface_energy_J_per_m2": 0.62, "rough_electron_barriers_at_the_semiconductors_upper_and_lower_faces_from_the_field_in_its_middle_eV": [0.25, 0.48], "depth_of_the_deepest_atom_whose_bonding_differs_from_the_bulks_angstrom": 5.5, "k_mesh": [6, 4, 1], "largest_force_eV_per_angstrom": 0.112, "relaxation_settled": true, "thickest_mixed_layer_angstrom": 2.2, "contact_atoms": 80, "contact_atoms_over_3.6_angstrom_from_the_semiconductors": 49, "structure_from_the_learned_potential": {"lattice_angstrom": [[3.846, 3.846, 0.0], [-7.693, 7.693, 0.0], [1.488, -0.104, 32.797]], "species": ["H", "H", "H", "H", "V", "V", "V", "V", "V", "V", "V", "V", "H", "H", "H", "H", "V", "V", "V", "V", "V", "V", "V", "V", "Si", "Si", "Si", "Si", "Si", "Si", "Si", "Si", "Si", "Si", "Si", "Si", "Si", "Si", "Si", "Si", "Si", "Si", "Si", "Si", "Si", "Si", "Si", "Si", "Si", "Si", "Si", "Si", "Si", "Si", "Si", "Si", "Si", "Si", "Si", "Si", "Si", "Si", "Si", "Si", "Si", "Si", "Si", "Si", "Si", "Si", "Si", "Si", "Si", "Si", "Si", "Si", "Si", "V", "V", "Si", "Si", "Si", "Si", "V", "V", "V", "V", "V", "Si", "Si", "Si", "H", "V", "H", "V", "V", "V", "V", "V", "V", "V", "H", "H", "H", "V", "V", "V", "V", "H", "H", "H", "H", "V", "V", "V", "V", "V", "V", "V", "V", "H", "H", "H", "H", "V", "V", "V", "V", "V", "V", "V", "V", "H", "H", "H", "H", "V", "V", "V", "V"], "cartesian_positions_angstrom": [[-3.334, 10.462, -12.342], [-5.262, 8.531, -12.298], [-2.354, 3.759, -12.266], [-0.426, 5.673, -12.091], [-1.615, 2.062, -12.081], [0.266, 3.94, -12.064], [-2.656, 8.778, -12.12], [-0.299, 7.508, -12.051], [-4.575, 6.861, -12.096], [-2.234, 5.58, -12.015], [2.588, 2.635, -12.066], [0.66, 0.725, -12.057], [1.234, 4.962, -10.968], [-5.639, 5.971, -10.977], [-0.814, 3.126, -10.863], [-3.651, 7.876, -10.962], [-0.006, 5.874, -10.067], [-2.009, 4.036, -9.775], [-4.4, 5.195, -10.018], [2.47, 4.062, -10.049], [0.489, 2.223, -9.947], [-2.456, 7.006, -9.984], [-4.859, 8.694, -9.94], [-2.969, 10.549, -9.88], [-1.668, 1.964, -8.43], [0.424, 4.115, -8.376], [-0.514, 7.369, -8.305], [-4.655, 6.874, -8.268], [-2.724, 8.669, -8.197], [-6.735, 8.364, -8.107], [2.649, 2.686, -8.093], [-1.929, 3.891, -7.228], [-0.147, -0.017, -6.14], [0.075, 3.874, -6.068], [-0.064, 7.671, -6.047], [-3.807, 7.704, -6.2], [0.0, 1.923, -4.76], [0.0, 5.77, -4.76], [-3.846, 5.77, -4.76], [-3.846, 9.616, -4.76], [-5.77, 5.77, -3.4], [1.923, 1.923, -3.4], [-1.923, 1.923, -3.4], [-1.923, 5.77, -3.4], [-5.77, 7.693, -2.04], [1.923, 3.846, -2.04], [-1.923, 3.846, -2.04], [-1.923, 7.693, -2.04], [0.0, 7.693, -0.68], [-3.846, 7.693, -0.68], [0.0, 0.0, -0.68], [0.0, 3.846, -0.68], [-3.846, 5.77, 0.68], [-3.846, 9.616, 0.68], [0.0, 1.923, 0.68], [0.0, 5.77, 0.68], [-1.923, 1.923, 2.04], [-1.923, 5.77, 2.04], [-1.923, 9.616, 2.04], [-5.77, 9.616, 2.04], [-1.923, 3.846, 3.4], [-1.923, 7.693, 3.4], [-5.77, 7.693, 3.4], [1.923, 3.846, 3.4], [0.0, 0.0, 4.76], [0.0, 3.846, 4.76], [-3.846, 3.846, 4.76], [-3.846, 7.693, 4.76], [0.018, 1.932, 6.127], [-0.102, 5.747, 6.09], [-3.954, 5.773, 6.072], [-3.726, 9.632, 6.165], [-2.106, 5.625, 7.395], [-5.651, 9.701, 7.461], [1.854, 5.758, 7.372], [-5.684, 5.82, 7.648], [-1.912, 7.567, 8.744], [-0.202, 5.502, 8.851], [0.031, 2.209, 8.869], [-2.236, 3.674, 8.967], [1.892, 4.003, 8.994], [-5.664, 8.105, 9.243], [-3.889, 9.843, 9.54], [-5.414, 5.938, 10.316], [-3.482, 7.72, 10.65], [-0.089, 0.42, 10.681], [-0.63, 7.02, 10.734], [-0.369, 3.819, 10.742], [-2.816, 5.255, 10.906], [1.738, 2.287, 10.99], [1.534, 5.658, 11.013], [-2.533, 8.974, 11.604], [-0.714, 5.453, 12.688], [-0.071, 3.75, 12.689], [-0.229, 1.903, 12.681], [-3.725, 10.046, 12.48], [-1.167, 8.545, 12.696], [-2.667, 3.571, 12.781], [-5.605, 8.132, 12.623], [1.728, 3.89, 12.818], [-3.12, 6.715, 12.83], [-4.936, 6.503, 12.974], [-1.455, 2.693, 13.696], [-0.297, 5.433, 14.48], [-5.408, 6.612, 14.694], [-3.475, 8.555, 14.68], [-0.5, 3.706, 14.797], [1.414, 5.655, 14.816], [-2.798, 6.853, 14.796], [-1.656, 8.674, 14.635], [2.008, 3.909, 14.735], [0.14, 1.979, 14.878], [-5.737, 9.753, 14.706], [-7.665, 7.831, 14.692], [-0.962, 7.045, 14.777], [-2.898, 5.018, 14.793], [-1.297, 8.813, 16.704], [-3.23, 6.873, 16.702], [-0.213, 2.108, 16.749], [1.702, 4.044, 16.752], [-2.552, 5.153, 16.785], [-0.625, 7.086, 16.793], [1.771, 2.214, 16.684], [-0.214, 0.284, 16.663], [-5.527, 8.108, 16.72], [-3.621, 10.042, 16.722], [-0.702, 5.245, 16.803], [-2.622, 3.316, 16.784], [-0.984, 7.168, 18.718], [-2.913, 5.248, 18.711], [0.009, 0.438, 18.716], [1.927, 2.362, 18.722], [-2.97, 3.409, 18.721], [-1.055, 5.334, 18.705], [-5.788, 8.218, 18.709], [-3.885, 10.139, 18.687], [-5.267, 6.447, 18.679], [-3.346, 8.368, 18.689], [-0.41, 3.604, 18.756], [1.516, 5.514, 18.761]]}, "structure_relaxed_in_r2scan": {"lattice_angstrom": [[3.846, 3.846, 0.0], [-7.693, 7.693, 0.0], [1.519, -0.138, 32.744]], "species": ["H", "H", "H", "H", "V", "V", "V", "V", "V", "V", "V", "V", "H", "H", "H", "H", "V", "V", "V", "V", "V", "V", "V", "V", "Si", "Si", "Si", "Si", "Si", "Si", "Si", "Si", "Si", "Si", "Si", "Si", "Si", "Si", "Si", "Si", "Si", "Si", "Si", "Si", "Si", "Si", "Si", "Si", "Si", "Si", "Si", "Si", "Si", "Si", "Si", "Si", "Si", "Si", "Si", "Si", "Si", "Si", "Si", "Si", "Si", "Si", "Si", "Si", "Si", "Si", "Si", "Si", "Si", "Si", "Si", "Si", "Si", "V", "V", "Si", "Si", "Si", "Si", "V", "V", "V", "V", "V", "Si", "Si", "Si", "H", "V", "H", "V", "V", "V", "V", "V", "V", "V", "H", "H", "H", "V", "V", "V", "V", "H", "H", "H", "H", "V", "V", "V", "V", "V", "V", "V", "V", "H", "H", "H", "H", "V", "V", "V", "V", "V", "V", "V", "V", "H", "H", "H", "H", "V", "V", "V", "V"], "cartesian_positions_angstrom": [[-3.306, 10.456, -12.251], [-5.237, 8.53, -12.231], [-2.35, 3.765, -12.221], [-0.417, 5.673, -12.124], [-1.683, 2.048, -12.075], [0.213, 3.934, -12.057], [-2.688, 8.739, -12.091], [-0.326, 7.496, -12.007], [-4.61, 6.824, -12.079], [-2.262, 5.583, -12.021], [2.572, 2.639, -12.041], [0.646, 0.725, -12.031], [1.178, 4.958, -10.959], [-5.632, 5.908, -10.958], [-0.851, 3.105, -10.866], [-3.661, 7.803, -10.947], [-0.058, 5.827, -10.005], [-2.002, 3.976, -9.727], [-4.393, 5.184, -9.946], [2.433, 4.142, -10.031], [0.47, 2.283, -9.938], [-2.492, 6.939, -9.936], [-4.89, 8.626, -9.94], [-2.997, 10.504, -9.903], [-1.544, 1.921, -8.287], [0.424, 4.138, -8.326], [-0.536, 7.331, -8.253], [-4.713, 6.863, -8.23], [-2.744, 8.662, -8.224], [-6.886, 8.328, -8.175], [2.626, 2.642, -8.176], [-1.948, 3.897, -7.2], [-0.253, -0.015, -6.164], [0.08, 3.878, -6.047], [-0.089, 7.669, -6.028], [-3.776, 7.699, -6.198], [0.0, 1.923, -4.76], [0.0, 5.77, -4.76], [-3.846, 5.77, -4.76], [-3.846, 9.616, -4.76], [-5.77, 5.77, -3.4], [1.923, 1.923, -3.4], [-1.923, 1.923, -3.4], [-1.923, 5.77, -3.4], [-5.77, 7.693, -2.04], [1.923, 3.846, -2.04], [-1.923, 3.846, -2.04], [-1.923, 7.693, -2.04], [0.0, 7.693, -0.68], [-3.846, 7.693, -0.68], [0.0, 0.0, -0.68], [0.0, 3.846, -0.68], [-3.846, 5.77, 0.68], [-3.846, 9.616, 0.68], [0.0, 1.923, 0.68], [0.0, 5.77, 0.68], [-1.923, 1.923, 2.04], [-1.923, 5.77, 2.04], [-1.923, 9.616, 2.04], [-5.77, 9.616, 2.04], [-1.923, 3.846, 3.4], [-1.923, 7.693, 3.4], [-5.77, 7.693, 3.4], [1.923, 3.846, 3.4], [0.0, 0.0, 4.76], [0.0, 3.846, 4.76], [-3.846, 3.846, 4.76], [-3.846, 7.693, 4.76], [0.043, 1.933, 6.141], [-0.099, 5.745, 6.108], [-3.961, 5.778, 6.078], [-3.724, 9.614, 6.15], [-2.121, 5.623, 7.427], [-5.607, 9.686, 7.507], [1.869, 5.718, 7.402], [-5.697, 5.788, 7.64], [-1.869, 7.574, 8.77], [-0.183, 5.507, 8.821], [0.033, 2.137, 8.846], [-2.213, 3.654, 9.004], [1.889, 3.967, 9.023], [-5.631, 8.063, 9.263], [-3.857, 9.894, 9.51], [-5.379, 5.933, 10.374], [-3.473, 7.734, 10.652], [-0.068, 0.426, 10.716], [-0.568, 7.012, 10.738], [-0.317, 3.767, 10.729], [-2.762, 5.235, 10.911], [1.768, 2.257, 11.012], [1.565, 5.627, 11.032], [-2.52, 8.944, 11.649], [-0.681, 5.445, 12.68], [-0.119, 3.716, 12.687], [-0.229, 1.875, 12.695], [-3.72, 10.032, 12.536], [-1.131, 8.569, 12.696], [-2.635, 3.545, 12.787], [-5.577, 8.118, 12.632], [1.712, 3.859, 12.829], [-3.07, 6.722, 12.801], [-4.872, 6.514, 12.987], [-1.438, 2.689, 13.719], [-0.304, 5.409, 14.486], [-5.347, 6.615, 14.703], [-3.424, 8.564, 14.685], [-0.458, 3.684, 14.812], [1.439, 5.645, 14.83], [-2.942, 6.813, 14.778], [-1.555, 8.683, 14.647], [1.693, 3.844, 14.76], [0.105, 1.928, 14.888], [-5.743, 9.721, 14.716], [-7.692, 7.804, 14.693], [-0.943, 7.011, 14.774], [-2.86, 4.983, 14.784], [-1.227, 8.803, 16.7], [-3.161, 6.873, 16.694], [-0.218, 2.045, 16.746], [1.703, 3.982, 16.74], [-3.082, 5.057, 16.73], [-1.228, 6.975, 16.703], [1.772, 2.166, 16.699], [-0.167, 0.238, 16.666], [-5.51, 8.078, 16.713], [-3.594, 10.01, 16.709], [-0.693, 5.231, 16.778], [-2.616, 3.301, 16.772], [-0.978, 7.126, 18.684], [-2.905, 5.202, 18.686], [0.017, 0.398, 18.699], [1.942, 2.317, 18.697], [-2.4, 3.445, 18.75], [-0.486, 5.37, 18.744], [-5.683, 8.187, 18.708], [-3.776, 10.112, 18.689], [-5.259, 6.41, 18.681], [-3.339, 8.337, 18.679], [-0.451, 3.551, 18.719], [1.472, 5.467, 18.716]]}}, {"contact_face": "(110)", "contact_strains_percent": [6.5, -4.9], "area_angstrom2": 59.2, "formula": "H31Si71V58", "electron_barrier_eV": 0.38, "hole_barrier_eV": 0.74, "interface_energy_J_per_m2": 0.55, "rough_electron_barriers_at_the_semiconductors_upper_and_lower_faces_from_the_field_in_its_middle_eV": [0.43, 0.32], "depth_of_the_deepest_atom_whose_bonding_differs_from_the_bulks_angstrom": 4.2, "k_mesh": [4, 4, 1], "largest_force_eV_per_angstrom": 0.086, "relaxation_settled": true, "thickest_mixed_layer_angstrom": 1.8, "contact_atoms": 89, "contact_atoms_over_3.6_angstrom_from_the_semiconductors": 51, "structure_from_the_learned_potential": {"lattice_angstrom": [[-7.693, 0.0, 0.0], [-3.846, -7.693, 0.0], [-3.477, -0.459, 37.323]], "species": ["H", "H", "H", "H", "H", "V", "V", "V", "V", "V", "H", "H", "H", "V", "V", "V", "V", "V", "H", "H", "V", "V", "V", "V", "V", "Si", "Si", "Si", "Si", "V", "Si", "V", "Si", "Si", "Si", "Si", "Si", "Si", "Si", "Si", "Si", "Si", "Si", "Si", "Si", "Si", "Si", "Si", "Si", "Si", "Si", "Si", "Si", "Si", "Si", "Si", "Si", "Si", "Si", "Si", "Si", "Si", "Si", "Si", "Si", "Si", "Si", "Si", "Si", "Si", "Si", "Si", "Si", "Si", "Si", "Si", "Si", "Si", "Si", "Si", "Si", "Si", "Si", "Si", "Si", "Si", "Si", "Si", "Si", "Si", "Si", "Si", "Si", "Si", "Si", "V", "Si", "Si", "Si", "V", "V", "V", "V", "H", "V", "H", "H", "H", "H", "V", "H", "V", "V", "V", "V", "H", "H", "H", "H", "H", "V", "V", "V", "V", "V", "V", "V", "V", "V", "V", "H", "H", "H", "H", "H", "V", "V", "V", "V", "V", "V", "V", "V", "V", "V", "H", "H", "H", "H", "H", "V", "V", "V", "V", "V", "V", "V", "V", "V", "V"], "cartesian_positions_angstrom": [[-6.556, -2.444, -17.48], [-4.302, -3.879, -17.434], [-7.537, -7.012, -17.032], [-9.94, -5.59, -16.744], [-1.493, -1.032, -16.752], [-5.049, -2.218, -16.501], [-2.824, -3.817, -16.467], [-8.144, -5.258, -16.442], [-7.431, -0.642, -16.442], [-5.842, -6.837, -16.398], [-3.329, -2.101, -16.411], [-8.79, -3.357, -16.157], [-6.458, -1.809, -15.52], [-4.346, -0.064, -15.341], [-10.678, -6.376, -15.262], [-7.214, -3.349, -15.197], [-2.144, -1.79, -15.175], [-5.174, -4.879, -15.133], [-3.34, -4.508, -14.832], [-8.239, -4.696, -14.681], [-4.124, -2.833, -13.961], [-5.199, -7.542, -13.938], [-6.123, -1.184, -13.923], [-7.223, -5.794, -13.71], [-9.646, -4.21, -13.556], [-8.235, -2.141, -13.421], [-9.507, -6.643, -13.115], [-3.713, -0.616, -13.116], [-6.06, -3.683, -12.9], [-4.322, -5.671, -12.732], [-7.526, -0.271, -11.918], [-2.141, -1.833, -11.696], [-6.206, -7.036, -11.607], [-3.591, -3.765, -11.601], [-8.034, -3.89, -11.533], [-3.892, -5.814, -10.29], [-7.727, -1.904, -10.217], [-7.616, -5.747, -10.171], [-3.885, -1.948, -10.12], [-9.627, -5.853, -8.948], [-5.819, -1.926, -8.838], [-1.935, -1.902, -8.809], [-5.728, -5.706, -8.791], [-9.59, -3.906, -7.548], [-5.797, 0.002, -7.486], [-5.786, -7.655, -7.472], [-5.749, -3.819, -7.432], [-7.709, 0.0, -6.116], [-3.865, 0.001, -6.123], [-7.7, -3.852, -6.124], [-3.802, -3.841, -6.129], [-3.846, -5.77, -4.76], [-7.693, -5.77, -4.76], [-7.693, -1.923, -4.76], [-3.846, -1.923, -4.76], [-5.77, -1.923, -3.4], [-1.923, -1.923, -3.4], [-5.77, -5.77, -3.4], [-9.616, -5.77, -3.4], [-5.77, 0.0, -2.04], [-1.923, 0.0, -2.04], [-5.77, -3.846, -2.04], [-9.616, -3.846, -2.04], [-3.846, -3.846, -0.68], [-7.693, -3.846, -0.68], [0.0, 0.0, -0.68], [-3.846, 0.0, -0.68], [-3.846, -1.923, 0.68], [-7.693, -1.923, 0.68], [-3.846, -5.77, 0.68], [-7.693, -5.77, 0.68], [-9.616, -5.77, 2.04], [-5.77, -5.77, 2.04], [-5.77, -1.923, 2.04], [-1.923, -1.923, 2.04], [-9.616, -3.846, 3.4], [-5.77, -3.846, 3.4], [-5.77, 0.0, 3.4], [-1.923, 0.0, 3.4], [-3.846, 0.0, 4.76], [0.0, 0.0, 4.76], [-3.846, -3.846, 4.76], [-7.693, -3.846, 4.76], [-7.653, -5.818, 6.088], [-3.863, -5.77, 6.163], [-3.808, -1.913, 6.115], [-7.763, -1.882, 6.153], [-5.772, -1.885, 7.376], [-9.563, -5.8, 7.413], [-5.792, -5.91, 7.562], [-1.969, -1.753, 7.591], [-6.489, -3.879, 8.497], [-8.937, -3.813, 8.563], [-9.579, -7.649, 8.868], [-5.985, -7.551, 9.335], [-5.115, -2.326, 9.762], [-7.606, -0.976, 10.014], [-3.53, -4.271, 10.073], [-8.426, -5.544, 10.192], [-2.194, -2.191, 10.154], [-5.767, -5.259, 10.52], [-7.489, -3.386, 10.699], [-4.169, -0.172, 10.794], [-3.811, -1.871, 10.871], [-10.541, -6.482, 11.008], [-9.027, -2.937, 11.562], [-4.538, -6.099, 11.614], [-9.498, -7.639, 11.828], [-6.204, -3.126, 11.956], [-1.302, -0.003, 11.938], [-6.904, -7.604, 12.136], [-9.798, -4.439, 12.169], [-4.435, -2.988, 12.161], [-6.603, -1.393, 12.247], [-7.545, -5.953, 12.379], [-11.347, -7.469, 13.051], [-2.903, -2.814, 13.11], [-8.316, -4.359, 13.199], [-5.112, -1.368, 13.209], [-6.055, -5.667, 13.312], [-4.236, -5.56, 13.387], [-8.784, -2.39, 13.382], [-6.556, -3.961, 13.506], [-3.371, -0.942, 13.543], [-9.524, -7.051, 13.575], [-3.601, -3.575, 14.615], [-6.647, -6.624, 14.718], [-5.894, -2.01, 14.704], [-9.015, -5.063, 14.721], [-0.506, -0.478, 14.621], [-4.141, -1.741, 15.134], [-7.238, -4.736, 15.112], [-6.586, -0.252, 15.438], [-2.052, -3.38, 15.572], [-4.86, -6.327, 14.949], [-5.632, -4.582, 15.974], [-8.7, -7.648, 15.966], [-7.966, -3.035, 15.948], [-3.369, -6.135, 15.969], [-2.53, -1.51, 15.933], [-2.74, -4.136, 17.11], [-5.819, -7.2, 17.138], [-5.012, -2.58, 17.086], [-8.124, -5.671, 17.151], [-7.339, -1.032, 17.088], [-3.438, -2.395, 17.978], [-6.362, -5.338, 17.55], [-5.752, -0.807, 17.929], [-8.768, -3.884, 17.803], [-4.088, -6.909, 17.633], [-4.758, -5.158, 18.401], [-4.01, -0.537, 18.381], [-7.053, -3.625, 18.351], [-10.174, -6.691, 18.452], [-1.688, -2.064, 18.373], [-9.53, -4.721, 19.609], [-4.969, -7.739, 19.571], [-4.148, -3.157, 19.545], [-7.279, -6.262, 19.598], [-6.438, -1.606, 19.493]]}, "structure_relaxed_in_r2scan": {"lattice_angstrom": [[-7.693, 0.0, 0.0], [-3.846, -7.693, 0.0], [-3.144, -0.319, 37.208]], "species": ["H", "H", "H", "H", "H", "V", "V", "V", "V", "V", "H", "H", "H", "V", "V", "V", "V", "V", "H", "H", "V", "V", "V", "V", "V", "Si", "Si", "Si", "Si", "V", "Si", "V", "Si", "Si", "Si", "Si", "Si", "Si", "Si", "Si", "Si", "Si", "Si", "Si", "Si", "Si", "Si", "Si", "Si", "Si", "Si", "Si", "Si", "Si", "Si", "Si", "Si", "Si", "Si", "Si", "Si", "Si", "Si", "Si", "Si", "Si", "Si", "Si", "Si", "Si", "Si", "Si", "Si", "Si", "Si", "Si", "Si", "Si", "Si", "Si", "Si", "Si", "Si", "Si", "Si", "Si", "Si", "Si", "Si", "Si", "Si", "Si", "Si", "Si", "Si", "V", "Si", "Si", "Si", "V", "V", "V", "V", "H", "V", "H", "H", "H", "H", "V", "H", "V", "V", "V", "V", "H", "H", "H", "H", "H", "V", "V", "V", "V", "V", "V", "V", "V", "V", "V", "H", "H", "H", "H", "H", "V", "V", "V", "V", "V", "V", "V", "V", "V", "V", "H", "H", "H", "H", "H", "V", "V", "V", "V", "V", "V", "V", "V", "V", "V"], "cartesian_positions_angstrom": [[-6.774, -2.523, -17.309], [-4.502, -4.027, -17.274], [-7.648, -7.089, -17.081], [-9.999, -5.63, -16.97], [-1.482, -0.948, -17.154], [-5.17, -2.28, -16.475], [-2.955, -3.893, -16.411], [-8.282, -5.332, -16.369], [-7.548, -0.709, -16.384], [-5.968, -6.869, -16.365], [-3.464, -2.166, -16.294], [-8.928, -3.402, -16.056], [-6.507, -1.797, -15.448], [-4.399, -0.129, -15.314], [-10.724, -6.444, -15.254], [-7.267, -3.372, -15.224], [-2.183, -1.808, -15.183], [-5.242, -4.9, -15.132], [-3.449, -4.616, -14.663], [-8.247, -4.735, -14.642], [-4.077, -2.874, -13.936], [-5.172, -7.562, -13.968], [-6.094, -1.227, -13.863], [-7.222, -5.813, -13.676], [-9.621, -4.248, -13.557], [-8.247, -2.15, -13.447], [-9.473, -6.679, -13.124], [-3.668, -0.624, -13.088], [-6.046, -3.689, -12.91], [-4.261, -5.683, -12.792], [-7.475, -0.264, -11.965], [-2.106, -1.858, -11.65], [-6.133, -7.036, -11.613], [-3.575, -3.779, -11.605], [-8.004, -3.924, -11.559], [-3.926, -5.807, -10.314], [-7.68, -1.906, -10.26], [-7.601, -5.751, -10.172], [-3.874, -1.985, -10.092], [-9.636, -5.86, -8.972], [-5.814, -1.94, -8.824], [-1.902, -1.901, -8.825], [-5.723, -5.697, -8.782], [-9.579, -3.908, -7.566], [-5.793, 0.009, -7.493], [-5.777, -7.664, -7.484], [-5.747, -3.825, -7.415], [-7.706, -0.001, -6.118], [-3.856, 0.001, -6.13], [-7.704, -3.851, -6.12], [-3.788, -3.84, -6.13], [-3.846, -5.77, -4.76], [-7.693, -5.77, -4.76], [-7.693, -1.923, -4.76], [-3.846, -1.923, -4.76], [-5.77, -1.923, -3.4], [-1.923, -1.923, -3.4], [-5.77, -5.77, -3.4], [-9.616, -5.77, -3.4], [-5.77, 0.0, -2.04], [-1.923, 0.0, -2.04], [-5.77, -3.846, -2.04], [-9.616, -3.846, -2.04], [-3.846, -3.846, -0.68], [-7.693, -3.846, -0.68], [0.0, 0.0, -0.68], [-3.846, 0.0, -0.68], [-3.846, -1.923, 0.68], [-7.693, -1.923, 0.68], [-3.846, -5.77, 0.68], [-7.693, -5.77, 0.68], [-9.616, -5.77, 2.04], [-5.77, -5.77, 2.04], [-5.77, -1.923, 2.04], [-1.923, -1.923, 2.04], [-9.616, -3.846, 3.4], [-5.77, -3.846, 3.4], [-5.77, 0.0, 3.4], [-1.923, 0.0, 3.4], [-3.846, 0.0, 4.76], [0.0, 0.0, 4.76], [-3.846, -3.846, 4.76], [-7.693, -3.846, 4.76], [-7.674, -5.818, 6.104], [-3.888, -5.769, 6.16], [-3.802, -1.92, 6.094], [-7.74, -1.878, 6.152], [-5.741, -1.919, 7.365], [-9.599, -5.831, 7.425], [-5.812, -5.917, 7.577], [-1.965, -1.727, 7.573], [-6.582, -3.872, 8.428], [-9.038, -3.826, 8.578], [-9.564, -7.678, 8.916], [-6.024, -7.579, 9.332], [-5.363, -2.334, 9.855], [-7.638, -0.994, 10.033], [-3.603, -4.234, 9.979], [-8.471, -5.63, 10.149], [-2.246, -2.168, 10.158], [-5.832, -5.294, 10.43], [-7.589, -3.413, 10.64], [-4.189, -0.217, 10.86], [-3.895, -1.93, 10.764], [-10.645, -6.453, 11.012], [-9.076, -2.922, 11.522], [-4.635, -6.088, 11.565], [-9.524, -7.587, 11.801], [-6.116, -3.056, 11.67], [-1.359, -0.027, 11.886], [-6.921, -7.526, 12.164], [-9.82, -4.457, 12.097], [-4.384, -3.007, 12.135], [-6.596, -1.36, 12.241], [-7.606, -5.897, 12.347], [-11.354, -7.428, 12.943], [-2.869, -2.763, 13.081], [-8.295, -4.279, 13.107], [-5.037, -1.52, 13.068], [-6.069, -5.672, 13.213], [-4.27, -5.552, 13.334], [-8.779, -2.389, 13.315], [-6.503, -3.942, 13.398], [-3.398, -0.938, 13.473], [-9.59, -7.012, 13.538], [-3.551, -3.566, 14.578], [-6.635, -6.604, 14.66], [-5.849, -1.99, 14.629], [-8.972, -5.02, 14.664], [-0.469, -0.437, 14.564], [-4.156, -1.746, 15.228], [-7.341, -4.86, 15.45], [-6.54, -0.204, 15.356], [-1.973, -3.325, 15.459], [-4.867, -6.299, 14.993], [-5.588, -4.562, 15.895], [-8.664, -7.626, 15.907], [-7.898, -3.004, 15.862], [-3.314, -6.088, 15.912], [-2.488, -1.488, 15.883], [-2.649, -4.093, 17.051], [-5.744, -7.164, 17.073], [-4.944, -2.563, 17.019], [-8.049, -5.62, 17.074], [-7.269, -1.007, 17.032], [-3.315, -2.326, 17.788], [-6.317, -5.332, 17.592], [-5.628, -0.748, 17.771], [-8.714, -3.864, 17.824], [-4.025, -6.878, 17.628], [-4.678, -5.11, 18.347], [-3.916, -0.499, 18.348], [-6.972, -3.575, 18.283], [-10.074, -6.634, 18.368], [-1.594, -2.021, 18.314], [-9.385, -4.644, 19.521], [-4.8, -7.692, 19.498], [-4.004, -3.108, 19.481], [-7.139, -6.186, 19.512], [-6.323, -1.549, 19.436]]}}], "notes_on_the_results": {"notes": ["in all of its cells the two crystals have mixed, so the interface isn't abrupt: the barrier there is that of the mixed layer found, and not of the contact's own crystal and face, and the interface energy includes the heat of that reaction, as far as this thin cell and short search let it go", "the search could add or remove atoms at the chemical potentials given, as if from a reservoir, and the interface energy includes what that gained; had the two crystals been their only source, with pure elements left over, the same cells would give 0.73 J/m², or less if those elements reacted in turn"]}, "run_times": ["structure search with the learned potential PET-MAD, 9 runs (140 to 237 atoms): 607 to 964 s each on 16 vCPUs (AMD EPYC, Intel Xeon).", "r²SCAN relaxation in our DFT code, 4 runs (140 to 237 atoms): 171 to 453 s each on 16 vCPUs (AMD EPYC, Intel Xeon).", "r²SCAN single point in our DFT code (237 atoms): 634 s on 60 vCPUs (AMD EPYC).", "r²SCAN single point in our DFT code, 3 runs (140 to 176 atoms): 116 to 179 s each on 16 vCPUs (AMD EPYC)."]}